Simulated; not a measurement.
{"formula": "CaBrCl", "space_group": "P2_1/m", "property": "relaxed structure and formation energy", "method": {"name": "r²SCAN+rVV10", "program": "dft", "known_error": "On layered crystals in our tests, it missed measured formation enthalpies by 0.08 eV per atom and volumes by 1.9% on average. Its competing phases and elements may have used any of our builds. Put on one zero, their energies agreed within 0.13 meV per atom in nine of ten, but about one magnetic run in fifty ended in another state."}, "notes": ["A learned potential took the relaxation's first steps, and DFT finished it. No distortion of lower symmetry was looked for, except any that an order of spins or orbitals brings, so the crystal may be unstable against one.", "The hull is built from a list of measured and predicted phases of these elements, in the same method. Most of those were relaxed by a learned potential and then loosely by DFT, which in a few left the potential's cell as it was.", "The formation energy is relative to fcc Ca, solid Br₂ and Cl₂ molecules.", "The gap of a halide in r²SCAN+rVV10 is typically 25 to 35% too narrow, by our tests."], "structure": {"cell": {"a": 6.543, "b": 4.161, "c": 7.212, "beta": 112.73}, "sites": [["Ca", "2e", 0.0023, 0.25, 0.2569], ["Br", "2e", 0.258, 0.25, 0.0084], ["Cl", "2e", 0.7708, 0.25, 0.5041]], "relaxed_in": "r²SCAN+rVV10", "before_relaxation": {"source": "a calculated one from the Alexandria database", "space_group": "P2_1/m", "cell": {"a": 7.174, "b": 4.22, "c": 7.306, "beta": 111.15}, "sites": [["Ca", "2e", 0.0011, 0.25, 0.2559], ["Br", "2e", 0.2364, 0.25, 0.0017], ["Cl", "2e", 0.7955, 0.25, 0.5122]]}}, "values": {"formation_energy_eV_per_atom": -2.535, "energy_above_hull_meV_per_atom": 18, "cohesive_energy_eV_per_atom": 4.2, "band_gap_eV": 5.1, "gap_is_direct": false, "least_direct_gap_eV": 5.12, "density_g_per_cm3": 2.85, "volume_Å3_per_atom": 30.18, "magnetic_order": "none", "dimensions_of_bonding": 2, "is_polar": false, "nearest_neighbours_Å": {"Ca–Cl": 2.74, "Ca–Br": 2.89}, "neighbours": {"Ca": "3 Cl (2 at 2.74 and 1 at 2.75 Å) and 3 Br at 2.89 Å [CaCl₃Br₃ octahedron, angles 84 to 99°]", "Br": "3 Ca at 2.89 Å", "Cl": "3 Ca (2 at 2.74 and 1 at 2.75 Å)"}, "lowest_mixture_of_other_formulas": [{"formula": "CaBr2", "space_group": "R-3m", "share_of_atoms": 0.5, "formation_energy_eV_per_atom": -2.298, "structure_is_from": "Alexandria"}, {"formula": "CaCl2", "space_group": "Pbca", "share_of_atoms": 0.5, "formation_energy_eV_per_atom": -2.808, "structure_is_by_analogy": true}], "energy_above_that_mixture_meV_per_atom": 18}, "notes_on_the_results": {"notes": ["Through its 3 Br and 3 Cl, Ca shares edges with 6 Ca.", "The strongest bonds, judged by their lengths, form layers, and the shortest contact between those is Br–Br at 3.83 Å.", "The CaBr₂ in the mixture lies 7 meV per atom below a measured form, which is in space group Pnnm (COD 4031227).", "The CaCl₂ in the mixture lies 10 meV per atom below a measured form, which is in space group Pnnm (COD 1011280).", "Another structure of this formula, one built by analogy with a form of BaBrCl, in space group Pnma, is level with the crystal, and its volume is about 20% smaller.", "No moments survive from a start with parallel spins.", "The band gap is indirect, from Γ to the zone-boundary point k = (0.5, 0.5, −0.5). The least direct gap lies at Γ. Here k is in the reciprocal axes of the conventional cell."]}, "run_times": {"relaxation_and_ground_state": ["The learned potential PET-MAD, first guess at the structure, which DFT may not use (6 atoms): 11 s on 4 vCPUs (Intel Xeon).", "r²SCAN+rVV10 single point (6 atoms, 48 k-points, spin-polarised): 9 s on 4 vCPUs (Intel Xeon).", "r²SCAN+rVV10 relaxation (6 atoms, 48 k-points, 8 steps): 15 s on 4 vCPUs (Intel Xeon).", "r²SCAN+rVV10 relaxation (6 atoms, 200 k-points, 2 steps): 6 s on 16 vCPUs (Intel Xeon).", "r²SCAN+rVV10 single point with band energies, 4 runs (6 atoms, 48 k-points): from 8 s (bands at 32 k-points) to 12 s (bands at 120 k-points) on 4 vCPUs (Intel Xeon), summing to 36 s.", "Together these used 6.3 vCPU-minutes."]}}